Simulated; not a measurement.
{"material": "amorphous Ge₅S₇₁Se₂₄", "nominal_atomic_percent": {"Ge": 5.0, "S": 71.0, "Se": 24.0}, "how_its_cells_were_made": "A learned potential (a NEP) cooled 6 melts of about 100 atoms (starting temperature 1200 K) at 0.7 K/ps, under 0.3 GPa, and another, PET-MAD, annealed them. VASP, in r²SCAN+rVV10 without spin, then relaxed each glass's atoms and volume at 0 K. The melts were cooled under a load, which was chosen to bring six trial glasses near their measured densities. So fast a quench leaves more disorder than a real glass has, and the composition may really crystallise or unmix.", "cell": "Number 3 of 6. One cell's values scatter about the glass's.", "atoms_in_the_cell": {"Ge": 5, "S": 71, "Se": 24}, "structure": {"method": "A learned potential's quench, last relaxed in r²SCAN+rVV10 by our DFT code.", "cubic_cell_side_angstrom": 14.161, "positions_angstrom": {"Ge": [[6.5, 10.49, 4.23], [3.96, 5.56, 7.28], [4.0, 9.71, 2.94], [3.03, 7.45, 5.25], [1.62, 8.43, 0.76]], "S": [[5.0, 1.66, 2.52], [3.87, 14.0, 7.04], [5.04, 4.15, 14.09], [10.15, 8.97, 0.6], [5.94, 3.29, 12.42], [4.34, 10.65, 4.94], [8.11, 11.12, 9.66], [8.58, 11.2, 13.01], [3.76, 12.53, 13.31], [11.09, 13.6, 2.21], [13.12, 1.8, 12.2], [5.15, 11.97, 11.93], [2.1, 1.97, 10.54], [3.15, 5.19, 9.33], [9.9, 8.61, 8.23], [9.16, 14.09, 11.18], [3.93, 1.91, 9.61], [12.11, 3.33, 1.73], [3.06, 4.58, 13.75], [7.61, 8.77, 5.21], [1.55, 10.07, 7.11], [7.66, 3.96, 4.12], [2.12, 13.52, 12.54], [12.46, 7.32, 6.18], [13.95, 5.69, 0.41], [2.15, 3.38, 3.03], [12.55, 6.16, 11.16], [4.18, 14.1, 9.06], [4.48, 7.7, 6.91], [14.05, 2.63, 7.67], [9.27, 12.76, 1.81], [13.23, 4.18, 6.66], [2.19, 10.33, 1.82], [2.98, 13.32, 2.44], [6.0, 10.22, 2.06], [7.58, 6.83, 13.7], [13.05, 2.99, 3.48], [4.29, 3.19, 3.55], [0.32, 9.25, 8.52], [9.31, 1.5, 9.84], [7.33, 5.35, 7.27], [7.16, 0.44, 13.77], [1.28, 0.24, 2.72], [12.33, 13.99, 5.44], [6.72, 10.14, 8.57], [9.04, 0.86, 13.01], [2.84, 6.31, 12.64], [3.46, 7.99, 13.66], [1.26, 5.96, 9.33], [12.14, 6.98, 4.18], [8.96, 5.34, 13.75], [10.5, 10.58, 13.52], [9.21, 3.83, 2.8], [11.21, 9.01, 9.76], [8.0, 9.98, 11.5], [12.12, 5.35, 1.22], [5.68, 4.12, 7.08], [1.71, 2.03, 1.66], [7.79, 13.56, 2.97], [3.89, 7.48, 3.18], [5.77, 1.24, 12.5], [12.45, 8.75, 3.18], [4.44, 14.11, 3.62], [2.38, 1.42, 12.49], [7.23, 7.13, 10.2], [4.32, 10.39, 10.8], [11.46, 3.01, 12.16], [7.4, 0.58, 7.16], [2.44, 5.33, 5.66], [4.82, 10.96, 8.92], [13.83, 11.27, 11.23]], "Se": [[1.2, 6.46, 1.99], [11.66, 3.43, 5.25], [9.15, 1.31, 6.08], [8.35, 3.53, 0.76], [8.09, 7.47, 3.5], [0.12, 11.17, 13.39], [12.02, 12.44, 3.89], [10.62, 6.74, 7.29], [7.37, 1.93, 8.95], [12.96, 0.44, 10.45], [6.15, 6.52, 12.0], [10.84, 14.01, 7.03], [1.45, 8.09, 10.01], [7.83, 12.37, 4.84], [1.22, 8.99, 5.21], [10.9, 7.61, 11.44], [13.77, 8.89, 13.79], [8.12, 5.29, 9.32], [6.49, 5.74, 3.5], [1.7, 13.82, 6.6], [12.02, 12.53, 11.05], [11.67, 4.3, 10.37], [1.2, 1.84, 5.98], [10.52, 9.7, 2.67]]}}, "density": {"method": "The volume that VASP's r²SCAN+rVV10 gave after the learned potential's quench.", "known_error": "It was about 4% under the measured density in 32 chalcogenide glasses and films.", "g_per_cm3": 2.65}, "thermal_conductivity": {"method": "Calculated by the harmonic theory of Allen and Feldman, in r²SCAN+rVV10 without spin, by our plane-wave PAW DFT code. That relaxed the cell's atoms again at its volume, to 0.003 eV/Å, and found its force constants by perturbation theory, at 300 eV and Γ. They were interpolated to 4×4×4 wavevectors, with the long-ranged forces of the Born charges. A mode's diffusivity sums its couplings to the others by the heat flux, and we gave that sum's delta function a Gaussian's standard deviation of 0.56 meV, which is four spacings of the lower half of the modes. The modes have Bose–Einstein statistics, and the structure is frozen at every temperature. Anharmonicity, the long free paths of sound waves, any electrons' heat and a film's interfaces are left out.", "known_error": "It usually reads low, and it failed its check on changes. For about 35 chalcogenide glasses and films at room temperature, it gave a median of about 0.75 of the measured value, and 0.6 to 1.15 for eight in ten. Most bulk selenides read about 0.7, as did Ge₂Sb₂Te₅, the best-measured film, while one laboratory's films and two Te-rich glasses mostly read high. It followed the changes among bulk Ge–Ga–Se glasses, but among like tellurides it did worse than assuming none. Other temperatures are unchecked, and many such glasses soften or crystallise below 600 K.", "at_300_k_w_per_m_k": 0.137, "along_x_y_and_z_at_300_k_w_per_m_k": [0.132, 0.137, 0.143], "by_temperature_w_per_m_k": {"100 K": 0.124, "150 K": 0.131, "200 K": 0.134, "250 K": 0.136, "300 K": 0.137, "400 K": 0.139, "500 K": 0.139, "600 K": 0.14}}, "dielectric_response": {"method": "Perturbation theory in r²SCAN+rVV10 by our DFT code, on one shifted k-point, with the ions' part from the harmonic modes at Γ. One soft mode can dominate that part in a cell.", "known_error": "These weren't checked against measurements, and defect levels in a quenched cell's gap can inflate them. In 99 chalcogenide cells the electronic constant was a median 6% above that of a method in VASP, and the static one 9%.", "electronic_dielectric_constant": 4.94, "static_dielectric_constant": 5.46, "mean_born_charges_e": {"Ge": 2.39, "S": -0.19, "Se": 0.07}}, "run_times": ["r²SCAN+rVV10 relaxation, perturbation theory with a field and Allen–Feldman sums in our DFT code (100 atoms): 615 s on 16 vCPUs (AMD EPYC)."]}